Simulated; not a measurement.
{"formula": "C12H12Cl2N4O4Pd", "space_group": "Cc", "property": "electric field gradients and quadrupole couplings", "method": {"name": "r²SCAN+rVV10", "program": "dft", "known_error": "In our tests on 74 crystals, 83 quadrupole couplings of various elements lay typically 10% from the measured ones, and within 25% four times in five, though small ones can be far off."}, "notes": ["The gradients are for atoms at rest. Vzz is the tensor's principal value of largest size. A coupling is the size of eQVzz/h, for the isotope's tabulated quadrupole moment Q (Stone, IAEA, INDC(NDS)-0833, 2021). A site's number counts its element's sites in the structure's order.", "Our tests had no ²H, and no ¹⁴N in a molecule. Where water or a CH₃, NH₃ or NH₄ group turns, a measured coupling is an average, and can be far smaller.", "The remaining notes are on the crystal's structure and ground state.", "In a crystal of molecules, the gap in r²SCAN+rVV10 was typically 35 to 45% narrower than by G₀W₀ in our tests."], "caution": "Some of these results are doubtful; see the notes after them.", "structure": {"cell": {"a": 5.486, "b": 25.628, "c": 10.981, "beta": 100.97}, "sites": [["Pd", "4a", -0.0016, 0.0617, 0.0014], ["C", "4a", 0.0192, 0.1975, 0.9406], ["C", "4a", 0.0446, 0.0784, 0.534], ["C", "4a", 0.0346, 0.1248, 0.4695], ["C", "4a", 0.0838, 0.2438, 0.0028], ["C", "4a", 0.1815, 0.3141, 0.553], ["C", "4a", 0.2076, 0.1338, 0.3946], ["C", "4a", 0.2286, 0.042, 0.5242], ["C", "4a", 0.2413, 0.2672, 0.613], ["C", "4a", 0.3221, 0.3318, 0.468], ["C", "4a", 0.3907, 0.0977, 0.3825], ["C", "4a", 0.4017, 0.0515, 0.4485], ["C", "4a", 0.4451, 0.2394, 0.589], ["O", "4a", 0.0517, 0.2164, 0.3497], ["O", "4a", 0.2189, 0.3281, 0.1519], ["O", "4a", 0.3424, 0.1894, 0.2566], ["O", "4a", 0.3852, 0.1761, 0.7291], ["N", "4a", 0.0197, 0.3072, 0.1608], ["N", "4a", 0.1989, 0.183, 0.3287], ["N", "4a", 0.237, 0.0055, 0.0919], ["N", "4a", 0.2677, 0.3812, 0.4099], ["H", "4a", 0.0436, 0.4772, 0.9419], ["H", "4a", 0.0283, 0.3371, 0.5728], ["H", "4a", 0.1232, 0.1835, 0.8726], ["H", "4a", 0.0869, 0.3923, 0.4068], ["H", "4a", 0.1359, 0.2527, 0.6796], ["H", "4a", 0.185, -0.0006, 0.1755], ["H", "4a", 0.2407, 0.2661, 0.9854], ["H", "4a", 0.2967, 0.3799, 0.3207], ["H", "4a", 0.4117, 0.0219, 0.1071], ["H", "4a", 0.4128, 0.4294, 0.0936], ["H", "4a", 0.3963, 0.3462, 0.9779], ["H", "4a", 0.5223, 0.106, 0.3231], ["Cl", "4a", 0.2206, 0.0664, 0.8441], ["Cl", "4a", 0.2814, 0.4428, 0.6623]], "relaxed_in": "r²SCAN+rVV10", "starting_structure": "a measured one from the Crystallography Open Database"}, "values": {"sites": {"Pd": {"Vzz_1e21_V_per_m2": null}, "C1": {"Vzz_1e21_V_per_m2": 2.55, "asymmetry": 0.24}, "C2": {"Vzz_1e21_V_per_m2": 2.59, "asymmetry": 0.2}, "C3": {"Vzz_1e21_V_per_m2": 3.41, "asymmetry": 0.24}, "C4": {"Vzz_1e21_V_per_m2": 3.32, "asymmetry": 0.24}, "C5": {"Vzz_1e21_V_per_m2": 2.51, "asymmetry": 0.22}, "C6": {"Vzz_1e21_V_per_m2": -2.89, "asymmetry": 0.77}, "C7": {"Vzz_1e21_V_per_m2": -3.21, "asymmetry": 0.42}, "C8": {"Vzz_1e21_V_per_m2": 3.54, "asymmetry": 0.27}, "C9": {"Vzz_1e21_V_per_m2": -3.32, "asymmetry": 0.43}, "C10": {"Vzz_1e21_V_per_m2": 3.35, "asymmetry": 0.24}, "C11": {"Vzz_1e21_V_per_m2": 2.51, "asymmetry": 0.23}, "C12": {"Vzz_1e21_V_per_m2": -2.87, "asymmetry": 0.89}, "O1": {"Vzz_1e21_V_per_m2": -22.1, "asymmetry": 0.68, "isotope": "17O", "quadrupole_coupling_size_MHz": 13.7, "highest_NQR_line_MHz": 3.82}, "O2": {"Vzz_1e21_V_per_m2": -21.2, "asymmetry": 0.79, "isotope": "17O", "quadrupole_coupling_size_MHz": 13.1, "highest_NQR_line_MHz": 3.59}, "O3": {"Vzz_1e21_V_per_m2": -22.1, "asymmetry": 0.68, "isotope": "17O", "quadrupole_coupling_size_MHz": 13.7, "highest_NQR_line_MHz": 3.82}, "O4": {"Vzz_1e21_V_per_m2": -22.1, "asymmetry": 0.67, "isotope": "17O", "quadrupole_coupling_size_MHz": 13.7, "highest_NQR_line_MHz": 3.83}, "N1": {"Vzz_1e21_V_per_m2": -2.55, "asymmetry": 0.14, "isotope": "14N", "quadrupole_coupling_size_MHz": 1.26, "highest_NQR_line_MHz": 0.989}, "N2": {"Vzz_1e21_V_per_m2": -2.37, "asymmetry": 0.16, "isotope": "14N", "quadrupole_coupling_size_MHz": 1.17, "highest_NQR_line_MHz": 0.927}, "N3": {"Vzz_1e21_V_per_m2": 3.23, "asymmetry": 0.97, "isotope": "14N", "quadrupole_coupling_size_MHz": 1.6, "highest_NQR_line_MHz": 1.58}, "N4": {"Vzz_1e21_V_per_m2": -3.1, "asymmetry": 1.0, "isotope": "14N", "quadrupole_coupling_size_MHz": 1.53, "highest_NQR_line_MHz": 1.53}, "H1": {"Vzz_1e21_V_per_m2": 2.83, "asymmetry": 0.08, "isotope": "2H", "quadrupole_coupling_size_MHz": 0.196, "highest_NQR_line_MHz": 0.151}, "H2": {"Vzz_1e21_V_per_m2": 2.85, "asymmetry": 0.07, "isotope": "2H", "quadrupole_coupling_size_MHz": 0.197, "highest_NQR_line_MHz": 0.151}, "H3": {"Vzz_1e21_V_per_m2": 2.78, "asymmetry": 0.08, "isotope": "2H", "quadrupole_coupling_size_MHz": 0.192, "highest_NQR_line_MHz": 0.148}, "H4": {"Vzz_1e21_V_per_m2": 3.03, "asymmetry": 0.1, "isotope": "2H", "quadrupole_coupling_size_MHz": 0.209, "highest_NQR_line_MHz": 0.162}, "H5": {"Vzz_1e21_V_per_m2": 2.85, "asymmetry": 0.03, "isotope": "2H", "quadrupole_coupling_size_MHz": 0.197, "highest_NQR_line_MHz": 0.149}, "H6": {"Vzz_1e21_V_per_m2": 3.15, "asymmetry": 0.1, "isotope": "2H", "quadrupole_coupling_size_MHz": 0.218, "highest_NQR_line_MHz": 0.169}, "H7": {"Vzz_1e21_V_per_m2": 2.85, "asymmetry": 0.04, "isotope": "2H", "quadrupole_coupling_size_MHz": 0.197, "highest_NQR_line_MHz": 0.15}, "H8": {"Vzz_1e21_V_per_m2": 3.21, "asymmetry": 0.1, "isotope": "2H", "quadrupole_coupling_size_MHz": 0.222, "highest_NQR_line_MHz": 0.172}, "H9": {"Vzz_1e21_V_per_m2": 2.89, "asymmetry": 0.1, "isotope": "2H", "quadrupole_coupling_size_MHz": 0.2, "highest_NQR_line_MHz": 0.155}, "H10": {"Vzz_1e21_V_per_m2": 2.87, "asymmetry": 0.07, "isotope": "2H", "quadrupole_coupling_size_MHz": 0.198, "highest_NQR_line_MHz": 0.152}, "H11": {"Vzz_1e21_V_per_m2": 2.9, "asymmetry": 0.04, "isotope": "2H", "quadrupole_coupling_size_MHz": 0.2, "highest_NQR_line_MHz": 0.152}, "H12": {"Vzz_1e21_V_per_m2": 2.81, "asymmetry": 0.04, "isotope": "2H", "quadrupole_coupling_size_MHz": 0.194, "highest_NQR_line_MHz": 0.147}, "Cl1": {"Vzz_1e21_V_per_m2": 17.1, "asymmetry": 0.3, "Vzz_axis": "towards a neighbouring Pd", "isotope": "35Cl", "quadrupole_coupling_size_MHz": 33.8, "highest_NQR_line_MHz": 17.2}, "Cl2": {"Vzz_1e21_V_per_m2": 16.9, "asymmetry": 0.21, "Vzz_axis": "towards a neighbouring Pd", "isotope": "35Cl", "quadrupole_coupling_size_MHz": 33.5, "highest_NQR_line_MHz": 16.9}}}, "ground_state": {"method": "r²SCAN+rVV10", "program": "dft", "energy_above_hull_meV_per_atom": 378, "magnetic_order": "none"}, "notes_on_the_results": {"notes": ["In 10²¹ V/m², Vzz comes out as −10.9 (asymmetry 0.35) at Pd. That isn't given as a value, since it's what is left of large parts that cancel, on which our codes have disagreed.", "By Löwdin's projections, Cl1's p orbital along the axis of Vzz holds 1.66 electrons, and the two across it 1.94 each on average; Cl2's p orbital along the axis of Vzz holds 1.66 electrons, and the two across it 1.95 each on average. These counts move charge from anions to cations, so they compare only between sites with like neighbours, and to about 0.03 electron. In our tests such counts followed large changes of a gradient, but not always those of about 10%.", "Where the asymmetry is near 1, Vzz's sign and axis say little.", "The remaining notes are on the crystal's structure and ground state.", "Its volume ends 6% smaller than in the measured structure from which it began. The calculation leaves out thermal and zero-point expansion."]}, "run_times": {"this_property": ["r²SCAN+rVV10 single point with electric field gradients (70 atoms, 60 k-points): 63 s on 16 vCPUs (Intel Xeon).", "r²SCAN+rVV10 single point (70 atoms, 60 k-points): 57 s on 16 vCPUs (AMD EPYC).", "Together these used 32 vCPU-minutes."]}}